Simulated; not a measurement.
{"step": "N2O* → N2* + O*", "covered_by": "tmm*, 3 in the cell, or 2.9 a nm²", "abbreviations": {"tmm": "trimethylenemethane, C4H6"}, "face": "Ru(0001)", "about": "Part of a network of reactions for the thermal atomic layer deposition of Ru on itself. The slab was cut from the crystal at rev-vdW-DF2's lattice (a = 2.711, c = 4.276 Å), and is 6.4 Å thick, with its lowest 50% of atoms held. In rev-vdW-DF2's tests of this slab with Cl, CO and an adatom, a finer k-mesh than the energies' moved an energy of adsorption by up to 0.01 eV (0.5%), a wider cell (where the site was the same) by 0.01 eV (0.6%), and more held layers by 0.07 eV (3.3%), where the percentages are of those energies' mean size.", "method": "Plane-wave PAW DFT in our DFT code. rev-vdW-DF2 made the structures and vibrations, from starts that learned potentials proposed, and r²SCAN+rVV10, optB88-vdW and RPBE are single points on those structures. optB88-vdW is close kin to rev-vdW-DF2, so their agreement shows little. RPBE has no dispersion, so it binds large fragments too weakly, to the slab and to each other. A star marks what is adsorbed. Energies are electronic, with no zero-point energy unless they say so. PET-MAD ran with D3 dispersion. The slab is Ru64, with its lowest 32 atoms held, in a cell of 1.02 nm² by 22.5 Å, with a dipole correction. Its k-mesh is 2×2 shifted for structures and 3×3 shifted for energies, which are extrapolated from a Gaussian smearing of 0.2 eV. Each energy had a search for lower electronic states. rev-vdW-DF2's also tested for a magnet, and the other methods have spin only where it found one. In a bond or a structure the slab's atoms are marked (s) and the layer's (l), and z is from the slab's highest atom under the layer alone. Atoms count as bonded within 1.22 times the sum of their covalent radii plus 0.1 Å, and hollows of different stacking aren't told apart. Wavenumbers are with the slab held still, so by the reduced mass the stretch of a bond to one of its atoms is too low, by up to about half where that atom is much the lighter. The layer is held still too, so the stretch of a heavy atom's bond to one of its light atoms can be several times too low. The layer's copies are spectators, and whatever the equation names is added to them. Every structure has that same count, which stay whole on the slab but are arranged anew, and its energy is taken against the layer alone, as its own search arranged it, which needn't be the lowest way. What is added can squeeze the spectators into the rest of a small cell, which can cost more than on a wide face at this coverage. Only a metal atom that is added, bare or in a complex, may bond to spectators, and not if one of its ligands is their like. Any other bond to one counts as another species, and so as another step. Whether such a layer would form, or last at a process's temperature, isn't tested here. Each reactant and product is at its lowest found, in a cell of its own with the whole layer. But N2O* was sought by landing the free molecule, so a lower form may lie behind a barrier. A path may pass through such a form, and the values still count from the given one.", "the_layer_alone_in_rev-vdW-DF2": {"copies_by_their_bonds": {"C to 1 Ru (×3)": 2, "C to 1 Ru (×4)": 1}}, "search": "The learned potential PET-MAD began 18 scans and 40 guesses with the bonds half made, tried tops in 112 further arrangements of the spectators, and refined the lowest. DFT tried 3 of its lowest paths, and a lower one may exist. Moves between sites, of the spectators too, are taken to be faster than the step.", "known_errors": ["Against 15 barriers of small molecules on Ru, Rh, Ir and NiAl, derived from measurements (three are those of functionals that match molecular beams, one of them RPBE), the mean absolute error was 0.41 eV (46% of the mean size) in rev-vdW-DF2, 0.50 (55%) in r²SCAN+rVV10, 0.35 (39%) in optB88-vdW and 0.16 (18%) in RPBE. On average rev-vdW-DF2 put the 7 from the gas 0.56 eV (77%) too low, the 5 splittings on the surface 0.29 eV (31%) too low and the 3 recombinations 0.28 eV (22%) too high. In rev-vdW-DF2, 29 differences between them of over 0.2 eV (0.87 on average) were 58% off, and 86% had the right sign. So rev-vdW-DF2 missed our pass mark (0.2 eV and 25%, with differences under 50% off and 85% right in sign). RPBE met it. Trends between faces are barely tested. No measured case had a halogen, a precursor or a large ligand, or was on Mo or a silicide.", "That check is of clean faces. Among spectators only two values were checked, water's binding among O on Ru and CO's barrier to burning among O on Rh (with 0.44 of a layer, against the measured 0.5), and the mean absolute error was 0.18 eV (20% of the mean size) in rev-vdW-DF2, 0.33 (37%) in r²SCAN+rVV10, 0.18 (21%) in optB88-vdW and 0.27 (30%) in RPBE. These are too few for a pass.", "A lower arrangement may exist. A fragment that is no step's reactant has seldom had such a start.", "Of 161 random states and tops on covered faces, a search twice as long from another seed found one lower by over 0.1 eV for 29 (18%), by 1.12 eV at most, and only a higher one for 25. It found one for 1 of the 2 that had none.", "In 14 random cases with no spin in the narrower cells, VASP's r²SCAN+rVV10 gave the saddles' heights over their two ends within 0.008 eV of this program's on average (1.0% of their mean size), and 0.04 eV at worst."], "outcome": "The top is a saddle that was converged on DFT's forces, with a negative curvature along its mode. DFT relaxations from its two sides gave the structures before and after it. Those could stop at 0.05 eV/Å, so either may be a shelf and no true minimum. The saddle's mode hardly changes the reacting N–O distance, so it's mainly another motion, such as a turn, a slide or an approach to the slab.", "top_above_the_reactants_eV": {"covered": {"rev-vdW-DF2": 0.27, "r²SCAN+rVV10": 0.28, "optB88-vdW": 0.21, "RPBE": 0.12, "range": "0.16 eV, 73% of their mean size (0.07 eV without RPBE)"}, "clean": {"rev-vdW-DF2": 0.04, "r²SCAN+rVV10": 0.02, "optB88-vdW": 0.04, "RPBE": 0.08}}, "top_above_the_free_molecule_eV": {"covered": {"rev-vdW-DF2": -0.81, "r²SCAN+rVV10": -1.03, "optB88-vdW": -0.83, "RPBE": 0.61, "range": "1.64 eV, 200% of their mean size (0.22 eV without RPBE)", "signs": "differ, but only by RPBE's"}, "clean": {"rev-vdW-DF2": -1.21, "r²SCAN+rVV10": -1.44, "optB88-vdW": -1.17, "RPBE": -0.12}}, "top_above_the_products_eV": {"covered": {"rev-vdW-DF2": 2.79, "r²SCAN+rVV10": 2.96, "optB88-vdW": 2.81, "RPBE": 2.76, "range": "0.20 eV, 7% of their mean size (0.17 eV without RPBE)"}, "clean": {"rev-vdW-DF2": 2.87, "r²SCAN+rVV10": 3.02, "optB88-vdW": 2.99, "RPBE": 3.12}}, "reaction_energy_eV": {"covered": {"rev-vdW-DF2": -2.51, "r²SCAN+rVV10": -2.68, "optB88-vdW": -2.59, "RPBE": -2.64, "range": "0.17 eV, 7% of their mean size (0.17 eV without RPBE)", "signs": "agree"}, "clean": {"rev-vdW-DF2": -2.83, "r²SCAN+rVV10": -2.99, "optB88-vdW": -2.95, "RPBE": -3.04}}, "rise_of_the_top_from_the_clean_face_eV": {"rev-vdW-DF2": 0.4, "r²SCAN+rVV10": 0.41, "optB88-vdW": 0.34, "RPBE": 0.74, "range": "0.40 eV, 85% of their mean size (0.07 eV without RPBE)", "signs": "agree"}, "entrance": "PET-MAD pressed the molecule through the layer onto the slab and lifted it off in several ways, and DFT relaxed only the highest point of the lowest one or two, with the height of its centre held and springs that keep its bonds from stretching far, which can raise it. A point whose layer then moved by over 0.8 Å is passed over, so the easiest way in may be lower. It lay 2.0 Å from the slab, and at -0.23 eV against the free molecule in rev-vdW-DF2. So no clear barrier over the gas was seen, but the potential may hide one further in.", "rates": {"about": "By transition-state theory, at kT/h over the highest in free energy of the top and the two sides, with no tunnelling, diffusion or count of equivalent paths. Where two fragments meet, a constant is per site, and is to be multiplied by both coverages. The adsorbate's atoms vibrate harmonically on a rigid slab, with imaginary modes and those under 50 cm⁻¹ raised to that, which understates the entropy of what is loosely bound. They leave out the layer's own vibrations and the entropy of its arrangements.", "°C": [200, 300, 400], "forward": {"rev-vdW-DF2_zero_point_change_to_the_top_eV": -0.03, "rev-vdW-DF2_prefactor_over_the_top_at_300_°C_per_s": "1.7e+13", "log10_rate_constant_per_s": {"rev-vdW-DF2": [10.5, 11.1, 11.4], "r²SCAN+rVV10": [10.5, 11.0, 11.4], "optB88-vdW": [11.2, 11.6, 11.9], "RPBE": [12.1, 12.4, 12.5], "range": [1.6, 1.4, 1.1], "range_without_RPBE": [0.7, 0.6, 0.5]}}, "backward": {"rev-vdW-DF2_zero_point_change_to_the_top_eV": -0.05, "rev-vdW-DF2_prefactor_over_the_top_at_300_°C_per_s": "7.7e+12", "log10_rate_constant_per_s": {"rev-vdW-DF2": [-16.2, -11.1, -7.5], "r²SCAN+rVV10": [-18.1, -12.7, -8.8], "optB88-vdW": [-16.5, -11.3, -7.7], "RPBE": [-16.0, -10.9, -7.4], "range": [2.1, 1.8, 1.4], "range_without_RPBE": [1.9, 1.6, 1.3]}}, "from_the_gas": {"about": "Of an ideal gas that is trapped at every collision, and then either leaves or takes this step, on 15 sites a nm². It assumes a free way to where the path begins, which may be a ready hole in the layer, so the real chance may be orders of magnitude lower.", "collisions_per_site_and_s_at_10_Pa": [12000.0, 11000.0, 10000.0], "log10_chance_per_collision_if_the_way_in_is_free": {"rev-vdW-DF2": [0.0, 0.0, 0.0], "r²SCAN+rVV10": [0.0, 0.0, 0.0], "optB88-vdW": [0.0, 0.0, 0.0], "RPBE": [-10.0, -8.8, -8.0], "range": [10.0, 8.8, 8.0], "range_without_RPBE": [0.0, 0.0, 0.0]}}}, "in_rev-vdW-DF2": {"apart": {"N2O*": "N to 3 Ru; N to 1 Ru; O to 1 Ru", "N2*": "N to 1 Ru", "O*": "O to 3 Ru"}, "along_the_path": {"before": {"eV_against_the_top_on_the_structures_mesh": -0.09, "parting_N2–O3_Å": 1.39, "bonded": "N to 3 Ru; N to 1 Ru; O to 1 Ru"}, "top": {"eV_against_the_top_on_the_structures_mesh": 0.0, "parting_N2–O3_Å": 1.4, "bonded": "N to 2 Ru; O to 1 Ru"}, "after": {"eV_against_the_top_on_the_structures_mesh": -2.42, "parting_N2–O3_Å": 3.02, "bonded": "N to 1 Ru; O to 3 Ru"}}, "at_the_top": {"bonds_to_the_slab_Å": {"N1–Ru(s)": [2.01, 2.43], "O3–Ru(s)": [2.05]}, "own_bonds_Å": {"N1–N2": 1.25, "N2–O3": 1.4}, "bader_charge_e": -1.05, "bader_charges_e": {"N1": -0.5, "N2": 0.07, "O3": -0.62}, "work_function_eV": {"the_layer_alone": 4.04, "with_it": 4.56}, "wavenumbers_cm-1": "42 111 177 269 350 384 537 698 1323", "to_the_nearest_spectators_Å": ["O3–H(l) 2.20", "O3–H(l) 2.22", "N2–H(l) 2.38"], "structure_Å": "N1 0.00 0.00 1.65; N2 1.00 0.13 2.38; O3 2.20 -0.44 1.93; Ru(s) -0.33 -1.00 -0.06; Ru(s) 1.03 1.32 -0.10; Ru(s) 2.39 -1.00 -0.03; H(l) 4.32 -0.10 2.44; H(l) 1.26 -2.36 2.51; H(l) 1.77 2.38 2.46"}}, "notes": ["In RPBE the reactant lies above the free molecule at this structure, so barriers and rates from that state mean little there."], "doubts": ["Some of these results are doubtful; see the notes after them."], "notes_on_the_results": {"doubts": ["In rev-vdW-DF2 2 of 5 starts of N2O* on the clean face didn't stay as they were. The lowest of those became N2* + O*, 2.79 eV below the given state, which may be short-lived.", "On a rigid slab the saddle has no imaginary mode, so its lowest one is left out of the rates."]}, "run_times": ["a search for a fragment's layers with the learned potential PET-MAD (124 atoms): 1,843 s on 16 vCPUs (AMD EPYC).", "anneals by molecular dynamics, and relaxations with a learned potential, and not DFT (94 atoms): 102 s on one shared H100.", "relaxations with a learned potential, and not DFT (94 atoms): 1 s on one shared H100.", "rev-vdW-DF2 relaxation of a slab in our DFT code, 4 runs (94 atoms): 94 to 155 s each on 16 vCPUs (AMD EPYC).", "rev-vdW-DF2 single point on a slab in our DFT code, with a search for lower electronic states, 4 runs (94 to 97 atoms): 39 to 356 s each on 16 vCPUs (AMD EPYC, Intel Xeon).", "a search for a fragment's poses with the learned potential PET-MAD (67 atoms): 562 s on 16 vCPUs (AMD EPYC).", "a search for a step's saddles with the learned potential PET-MAD, 2 runs (67 to 97 atoms): 1,170 to 1,936 s each on 16 vCPUs (AMD EPYC).", "a search for a fragment's poses among spectators with the learned potential PET-MAD (97 atoms): 618 s on 16 vCPUs (Intel Xeon).", "rev-vdW-DF2 search for a saddle and its ends in our DFT code, with the learned potential PET-MAD choosing the steps (97 atoms): 985 s on 16 vCPUs (AMD EPYC).", "r²SCAN+rVV10 single point on a slab in our DFT code, with a search for lower electronic states, 2 runs (94 to 97 atoms): 164 to 462 s each on 16 vCPUs (AMD EPYC, Intel Xeon).", "optB88-vdW single point on a slab in our DFT code, with a search for lower electronic states, 2 runs (94 to 97 atoms): 66 to 70 s each on 16 vCPUs (Intel Xeon).", "RPBE single point on a slab in our DFT code, with a search for lower electronic states, 2 runs (94 to 97 atoms): 52 to 110 s each on 16 vCPUs (Intel Xeon).", "rev-vdW-DF2 force constants of an adsorbate by finite differences in our DFT code (97 atoms): 500 s on 16 vCPUs (Intel Xeon)."]}